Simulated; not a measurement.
{"material": "amorphous B₀.₇La₀.₃O₁.₅ on 4H-SiC", "family": "amorphous insulators on GaN and silicon carbide", "design": {"channel": "4H-SiC", "host": "B", "guest": "La", "share": 0.3, "nitrogen": 0}, "what": "one cell of amorphous B₀.₇La₀.₃O₁.₅", "formula": "La14B32O69", "method": "Quenched from the melt with the learned potential PET-MAD, which also gave the vibrations, and relaxed with its cell in r²SCAN (our DFT code). The gap with vibrations is from one snapshot, so its difference from the gap at rest is noisy. A gap is at Γ. It passes over one filled level for every 20 anions, and up to as many empty ones that are spread over fewer than ten atoms. The optical permittivity is from r²SCAN in VASP.", "check_against_measurements": {"summary": "Barriers for holes were compared with 18 photoemission values from three groups, mostly of simple oxides on GaN. A change of insulator within one group's values was 0.63 eV off, against 1.03 eV for predicting no change, but among the metal oxides alone it was hardly better than predicting no change. Barriers for electrons failed the same check (1.6 eV off, no better than no change), and oxynitrides, the interface's own dipole and the other properties are unchecked.", "properties": {"barrier for holes": {"bar": "missed, with an error in a change of 0.63 eV, where 0.5 was allowed and predicting no change gives 1.03", "least_change_taken_as_resolved": "0.65 eV"}}, "failed": {"barrier for electrons": "an error in a change of 1.63 eV, against a bar of 0.50 and 1.60 for predicting no change"}}, "known_limit": "Against 12 measured cases on GaN and SiC, ten of this method's conduction edges were within about 0.8 eV, as often high as low. MgO's was about 3 eV too low, and that of an oxide of Al and Ti 1.5 eV too high. So a change in the barrier for electrons between insulators was no better than predicting none.", "caveats": ["By our own rule, a cell is partly crystallised if its cations' strongest Bragg peak is over half a perfect crystal's. Glassy ones have 0.15 to 0.4 of it, and some lie between.", "The hybrid's gaps of these glasses can miss those of real films by about 2 eV either way. Silica's is 9.9 eV against a measured 8.9 (Afanas'ev and Stesmans, 2000), and MgO's barriers on GaN are 2.3 eV for holes and 0.1 for electrons, against a measured 1.2 and 2.8 (Supardan and colleagues, 2019)."], "quench_ps": 14.4, "partly_crystallised": false, "density_g_cm3": 3.615, "optical_permittivity_zz": 2.756, "gap_ev": {"r2scan": 4.545, "hse06": 6.06, "dielectric_dependent_pbe0": 7.904, "dielectric_dependent_pbe0_with_vibrations": 7.579}, "cations": {"B": {"anions_around": 3.0, "median_bond_angstrom": 1.38}, "La": {"anions_around": 7.786, "median_bond_angstrom": 2.523}}, "largest_force_left_ev_angstrom": 0.047, "structure_from_learned_potential": {"lattice_angstrom": [[11.74, 0.0, 0.0], [0.0, 11.74, 0.0], [0.0, 0.0, 11.74]], "sites_fractional": [["O", 0.5384, 0.1497, 0.8271], ["O", 0.9281, 0.5289, 0.9383], ["O", 0.0766, 0.2032, 0.0826], ["O", 0.1865, 0.694, 0.6024], ["B", 0.7626, 0.0542, 0.1441], ["B", 0.8418, 0.6716, 0.2363], ["B", 0.2983, 0.5274, 0.9471], ["B", 0.4734, 0.6175, 0.6708], ["O", 0.7165, 0.1252, 0.2336], ["La", 0.8793, 0.9253, 0.3354], ["O", 0.7555, 0.0245, 0.4903], ["B", 0.069, 0.415, 0.4791], ["La", 0.3587, 0.6641, 0.2876], ["O", 0.5556, 0.6694, 0.5899], ["B", 0.1811, 0.372, 0.6491], ["La", 0.662, 0.8802, 0.6011], ["B", 0.5419, 0.6255, 0.4821], ["O", 0.8764, 0.562, 0.2198], ["O", 0.916, 0.7582, 0.233], ["B", 0.3141, 0.0783, 0.9144], ["O", 0.6862, 0.8257, 0.8257], ["B", 0.8294, 0.3454, 0.1312], ["O", 0.9815, 0.3184, 0.4894], ["B", 0.448, 0.6451, 0.0279], ["O", 0.2253, 0.1346, 0.295], ["O", 0.1134, 0.1712, 0.4529], ["B", 0.6058, 0.1431, 0.217], ["La", 0.6318, 0.8043, 0.0586], ["O", 0.2963, 0.8419, 0.1836], ["O", 0.3423, 0.7029, 0.4757], ["O", 0.7589, 0.2302, 0.4817], ["O", 0.4124, 0.0088, 0.9053], ["O", 0.0161, 0.5088, 0.5406], ["B", 0.9214, 0.8073, 0.5688], ["O", 0.2245, 0.6132, 0.9764], ["O", 0.4549, 0.3391, 0.5529], ["O", 0.9148, 0.0984, 0.8827], ["O", 0.5514, 0.1275, 0.1108], ["O", 0.7368, 0.3626, 0.198], ["B", 0.8086, 0.1242, 0.4961], ["B", 0.5192, 0.0547, 0.8831], ["B", 0.7803, 0.5622, 0.5806], ["O", 0.6457, 0.386, 0.5008], ["La", 0.8431, 0.4224, 0.3593], ["O", 0.6112, 0.9844, 0.9216], ["O", 0.8139, 0.1093, 0.0554], ["O", 0.6049, 0.3548, 0.9046], ["O", 0.2765, 0.4278, 0.896], ["B", 0.0057, 0.2055, 0.4831], ["O", 0.927, 0.1213, 0.4981], ["B", 0.9021, 0.4169, 0.9317], ["B", 0.6779, 0.9408, 0.8297], ["La", 0.4464, 0.3337, 0.7861], ["O", 0.6775, 0.2687, 0.6665], ["O", 0.1671, 0.5912, 0.2489], ["O", 0.0763, 0.4029, 0.0708], ["O", 0.2192, 0.0148, 0.9404], ["O", 0.1755, 0.3808, 0.5312], ["B", 0.1282, 0.1088, 0.3509], ["B", 0.1191, 0.7087, 0.6973], ["O", 0.0999, 0.8263, 0.047], ["La", 0.6262, 0.4725, 0.0466], ["O", 0.5688, 0.6844, 0.3838], ["B", 0.9016, 0.0598, 0.9856], ["O", 0.6977, 0.6368, 0.9819], ["O", 0.3716, 0.6789, 0.6785], ["O", 0.9673, 0.9749, 0.04], ["O", 0.7243, 0.8113, 0.415], ["La", 0.1335, 0.2915, 0.8903], ["O", 0.7818, 0.5796, 0.474], ["O", 0.3145, 0.1916, 0.905], ["O", 0.3785, 0.0238, 0.1639], ["B", 0.4087, 0.0177, 0.5726], ["B", 0.3022, 0.6955, 0.5825], ["O", 0.849, 0.7886, 0.6466], ["O", 0.4945, 0.5215, 0.7214], ["B", 0.6902, 0.2905, 0.5582], ["O", 0.4998, 0.5177, 0.4651], ["O", 0.415, 0.5438, 0.9746], ["O", 0.4701, 0.9414, 0.6167], ["O", 0.3478, 0.0922, 0.5274], ["B", 0.5309, 0.4142, 0.5137], ["B", 0.4634, 0.0965, 0.184], ["La", 0.3136, 0.2687, 0.4283], ["B", 0.0487, 0.5284, 0.6494], ["B", 0.3951, 0.9012, 0.187], ["B", 0.9915, 0.8591, 0.0169], ["O", 0.243, 0.2944, 0.7011], ["O", 0.4996, 0.8633, 0.2073], ["O", 0.0803, 0.4403, 0.3596], ["La", 0.8315, 0.6757, 0.8357], ["B", 0.034, 0.3055, 0.1138], ["O", 0.7597, 0.9426, 0.1611], ["O", 0.7145, 0.0106, 0.7467], ["B", 0.6743, 0.7309, 0.3523], ["O", 0.9842, 0.8335, 0.4871], ["O", 0.5075, 0.1429, 0.2878], ["O", 0.1121, 0.4484, 0.7088], ["O", 0.8219, 0.3735, 0.0175], ["O", 0.7211, 0.6896, 0.2512], ["B", 0.1785, 0.493, 0.3111], ["La", 0.1603, 0.021, 0.1321], ["O", 0.1318, 0.788, 0.7761], ["O", 0.4972, 0.6303, 0.1327], ["O", 0.9301, 0.3405, 0.8528], ["La", 0.7421, 0.2114, 0.8437], ["O", 0.2849, 0.4505, 0.3285], ["O", 0.9306, 0.3108, 0.1817], ["La", 0.2635, 0.8124, 0.9137], ["La", 0.044, 0.6155, 0.0888], ["O", 0.9147, 0.7835, 0.9804], ["O", 0.7812, 0.5419, 0.6851], ["O", 0.0266, 0.6308, 0.7039], ["O", 0.4455, 0.7478, 0.9761], ["O", 0.0488, 0.0364, 0.3081]]}, "structure_after_r2scan": {"lattice_angstrom": [[11.358, -0.294, 0.331], [-0.294, 11.688, 0.112], [0.331, 0.112, 11.766]], "sites_fractional": [["O", 0.5272, 0.1517, 0.8517], ["O", 0.9253, 0.5409, 0.956], ["O", 0.0695, 0.2068, 0.0917], ["O", 0.1819, 0.6809, 0.5995], ["B", 0.7674, 0.0502, 0.1451], ["B", 0.8296, 0.6605, 0.2521], ["B", 0.2887, 0.5202, 0.9455], ["B", 0.4671, 0.6225, 0.6922], ["O", 0.7314, 0.1235, 0.2297], ["La", 0.8847, 0.9219, 0.3328], ["O", 0.7339, 0.0231, 0.4953], ["B", 0.0889, 0.3944, 0.4581], ["La", 0.3658, 0.7182, 0.2821], ["O", 0.5417, 0.6813, 0.6062], ["B", 0.1817, 0.3516, 0.6356], ["La", 0.6595, 0.874, 0.6173], ["B", 0.4983, 0.6452, 0.496], ["O", 0.8545, 0.5482, 0.2339], ["O", 0.9169, 0.7425, 0.2449], ["B", 0.2896, 0.0573, 0.8848], ["O", 0.6878, 0.8282, 0.8415], ["B", 0.8177, 0.339, 0.1493], ["O", 0.996, 0.2972, 0.4657], ["B", 0.4325, 0.6476, 0.037], ["O", 0.2507, 0.1333, 0.2724], ["O", 0.1255, 0.149, 0.4333], ["B", 0.6531, 0.2121, 0.208], ["La", 0.6428, 0.7991, 0.0615], ["O", 0.3027, 0.894, 0.1894], ["O", 0.3657, 0.6622, 0.4994], ["O", 0.766, 0.2295, 0.5039], ["O", 0.3934, 0.9929, 0.8871], ["O", 0.0231, 0.4844, 0.5175], ["B", 0.9364, 0.8256, 0.5734], ["O", 0.21, 0.6049, 0.9593], ["O", 0.4487, 0.3524, 0.5565], ["O", 0.9494, 0.1261, 0.8859], ["O", 0.6001, 0.1934, 0.0929], ["O", 0.7111, 0.327, 0.2178], ["B", 0.8002, 0.1189, 0.4911], ["B", 0.5042, 0.0471, 0.8915], ["B", 0.7697, 0.5756, 0.5941], ["O", 0.652, 0.3821, 0.5068], ["La", 0.8462, 0.4195, 0.3864], ["O", 0.5935, 0.979, 0.9332], ["O", 0.8116, 0.0974, 0.0399], ["O", 0.6009, 0.3654, 0.9038], ["O", 0.2748, 0.4202, 0.8926], ["B", 0.0142, 0.1847, 0.4539], ["O", 0.9201, 0.1065, 0.4581], ["B", 0.8901, 0.4301, 0.9496], ["B", 0.6718, 0.9426, 0.8427], ["La", 0.4436, 0.3288, 0.7805], ["O", 0.6528, 0.2667, 0.6794], ["O", 0.2029, 0.5896, 0.2387], ["O", 0.0665, 0.4071, 0.0711], ["O", 0.1919, 0.9865, 0.8874], ["O", 0.1912, 0.3631, 0.5174], ["B", 0.1498, 0.0945, 0.3287], ["B", 0.0955, 0.6832, 0.689], ["O", 0.099, 0.8226, 0.0432], ["La", 0.6005, 0.4668, 0.0545], ["O", 0.5437, 0.7193, 0.3994], ["B", 0.9176, 0.0678, 0.9804], ["O", 0.6919, 0.6279, 0.9881], ["O", 0.3536, 0.6749, 0.7034], ["O", 0.9809, 0.9818, 0.0314], ["O", 0.7323, 0.8012, 0.4344], ["La", 0.1108, 0.286, 0.8835], ["O", 0.7996, 0.5811, 0.4889], ["O", 0.2859, 0.1684, 0.9117], ["O", 0.4313, 0.0563, 0.1354], ["B", 0.414, 0.0116, 0.5684], ["B", 0.3007, 0.675, 0.6001], ["O", 0.8602, 0.8057, 0.655], ["O", 0.4858, 0.5273, 0.7432], ["B", 0.6825, 0.2867, 0.5721], ["O", 0.528, 0.5312, 0.4709], ["O", 0.3988, 0.5407, 0.9957], ["O", 0.4566, 0.9323, 0.6246], ["O", 0.3721, 0.0888, 0.511], ["B", 0.5368, 0.4259, 0.5179], ["B", 0.509, 0.142, 0.1619], ["La", 0.345, 0.2644, 0.402], ["B", 0.0405, 0.5006, 0.6288], ["B", 0.415, 0.9416, 0.1804], ["B", 0.9905, 0.8624, 0.0192], ["O", 0.2366, 0.2798, 0.6988], ["O", 0.5057, 0.8791, 0.208], ["O", 0.1095, 0.4275, 0.3414], ["La", 0.8432, 0.6816, 0.8404], ["B", 0.0269, 0.308, 0.1213], ["O", 0.7687, 0.9379, 0.1682], ["O", 0.712, 0.0166, 0.7598], ["B", 0.6644, 0.7355, 0.3699], ["O", 0.0025, 0.85, 0.4874], ["O", 0.5304, 0.1904, 0.268], ["O", 0.101, 0.4237, 0.6901], ["O", 0.8086, 0.3814, 0.0426], ["O", 0.7082, 0.6857, 0.2705], ["B", 0.2148, 0.4847, 0.2926], ["La", 0.1814, 0.0375, 0.1008], ["O", 0.0896, 0.7569, 0.7719], ["O", 0.4879, 0.6412, 0.139], ["O", 0.9075, 0.3585, 0.8643], ["La", 0.7295, 0.2166, 0.8644], ["O", 0.3192, 0.4378, 0.3036], ["O", 0.9187, 0.309, 0.1964], ["La", 0.2564, 0.7969, 0.8818], ["La", 0.0449, 0.6144, 0.1035], ["O", 0.8985, 0.7934, 0.9935], ["O", 0.7463, 0.5672, 0.6988], ["O", 0.0048, 0.5974, 0.683], ["O", 0.4266, 0.7487, 0.9832], ["O", 0.0715, 0.019, 0.284]]}, "run_times": ["r²SCAN and HSE06 on the channel's crystal in our DFT code (8 atoms): 8 s on 16 vCPUs (Intel Xeon).", "melt, quench and vibrations of the glass with PET-MAD, 6 runs (115 atoms): 2,564 to 2,788 s each on 4 vCPUs (AMD EPYC).", "r²SCAN relaxation of the glass in our DFT code, 6 runs (115 atoms): 233 to 749 s each on 16 vCPUs (AMD EPYC).", "levels of the glass in our DFT code, once with HSE06 and twice with dielectric-dependent PBE0, 6 runs (115 atoms): 263 to 948 s each on 16 vCPUs (AMD EPYC, Intel Xeon).", "melt and quench of the insulator on the channel with PET-MAD, 10 runs (290 atoms): 742 to 2,698 s each on 16 vCPUs (AMD EPYC, Intel Xeon).", "r²SCAN relaxation of the stack in our DFT code, 10 runs (386 atoms): 237 to 485 s each on 16 vCPUs (AMD EPYC, Intel Xeon)."]}